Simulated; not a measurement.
{"formula": "Sr2CaTeO6", "space_group": "P2_1/c", "property": "refractive index and optical absorption", "method": {"name": "r²SCAN by independent particles, moved to HSE06's gap, without excitons, local fields, phonons or spin–orbit coupling", "program": "dft", "known_error": "In our tests on 54 crystals with direct gaps over 1.2 eV, it missed the refractive index measured below the gap by 3% on average, while Abbe numbers were about a quarter too high, and absorption near the edge was often only half the measured."}, "notes": ["If p, d or f levels of Te form a band edge, spin–orbit coupling mixes them, which can brighten a weak or forbidden transition, though not one that parity forbids.", "The remaining notes are on the crystal's structure and ground state.", "The gap in r²SCAN is typically 20 to 30% too narrow, by our tests."], "structure": {"cell": {"a": 5.794, "b": 5.858, "c": 10.038, "beta": 125.04}, "sites": [["Sr", "4e", 0.2579, 0.0366, 0.7498], ["Ca", "2a", 0, 0, 0], ["Te", "2d", 0.5, 0, 0.5], ["O", "4e", 0.1958, 0.0227, 0.2723], ["O", "4e", 0.2725, 0.6921, 0.0379], ["O", "4e", 0.3557, 0.2338, 0.0434]], "relaxed_in": "r²SCAN", "starting_structure": "a measured one from the Crystallography Open Database"}, "values": {"refractive_index_at_long_wavelengths": 1.82, "electronic_permittivity": 3.31, "refractive_index_at_589_nm": 1.84, "birefringence_at_long_wavelengths": 0.009, "birefringence_at_589_nm": 0.009, "abbe_number": 51, "onset_of_direct_absorption_at_1_per_μm_eV": 5.9, "onset_above_band_gap_eV": 0.51, "onset_of_direct_absorption_at_10_per_μm_eV": 6.25, "direct_absorption_at_589_nm_per_μm": 0, "efficiency_of_an_ideal_solar_cell_0.5_μm_thick_by_direct_absorption_percent": 0.0}, "ground_state": {"method": "r²SCAN", "program": "dft", "energy_above_hull_meV_per_atom": 0, "magnetic_order": "none"}, "notes_on_the_results": {"notes": ["Every transition is moved up by 1.09 eV, which makes the least direct gap 5.48 eV, as in HSE06. The band gap in HSE06 is 5.39 eV, and without phonons nothing is absorbed between the two.", "The transition across r²SCAN's least direct gap, at Γ, is forbidden or nearly so: its Kane energy 2|p|²/m is under 0.01 eV. The first transition at that point whose mean Kane energy is 1 eV or more lies 0.51 eV higher.", "Direct absorption that is under 1 per μm, but can still matter in a thick piece, begins at the least direct gap of 5.48 eV.", "The polarisations' onsets lie close together: their spread, from where one reaches 1 per μm to where all do, is 0.06 eV.", "Up to 12 eV, the mean ε₂, smoothed, has peaks of 2.1 at 7.0 eV and 6.7 at 10.6 eV.", "The onsets share the error of HSE06's gap. In our tests on crystals other than halides to which it gave 4 to 6 eV, HSE06 missed 14 measured band gaps by 0.4 eV on average, nearly always too narrow, and 28 edges of absorption by as much, either way."]}, "run_times": {"this_property": ["HSE06 single point with band energies (20 atoms, 24 k-points, bands at 3 k-points): 97 s on 16 vCPUs (Intel Xeon).", "r²SCAN single point with independent-particle optics, 2 runs (20 atoms, 75 k-points): 25 s (1 k-point for the optics, 65 empty bands) and 7.2 min (90 empty bands) on 4 vCPUs (AMD EPYC).", "Together these used 56 vCPU-minutes."]}}